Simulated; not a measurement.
{"formula": "Ag2PtO4", "space_group": "C2/m", "property": "plasma frequency and Fermi velocity", "method": {"name": "r²SCAN", "program": "The DFT code and BoltzTraP2 26.3.1", "known_error": "In our tests on 28 metals, its plasma frequencies missed the measured ones by 13% in the median and were mostly too high, most of all in the magnets Fe and FeSn, at 1.7 and 2.6 times the measured."}, "notes": ["BoltzTraP2 interpolated the bands from 14160 irreducible k-points. The sums over the Fermi surface are at 300 K, without spin–orbit coupling. The plasma frequency is Drude's, unscreened. All electrons are taken to have one mean free path λ, which isn't calculated. Correlations that make electrons heavier are left out.", "These are the figures of the magnetic order that is given, and can change much with that order.", "The remaining notes are on the crystal's structure and ground state.", "Without a U, r²SCAN can turn an insulating oxide or halide with moments into a metal.", "The magnetic orders were compared without spin–orbit coupling, which is strong on Pt, and can change which is lowest.", "r²SCAN can give a metal moments that are too large, or that the real one lacks, and can choose the wrong order."], "caution": "Some of these results are doubtful; see the notes after them.", "structure": {"cell": {"a": 10.785, "b": 3.082, "c": 6.018, "beta": 115.51}, "sites": [["Ag", "4i", 0.3545, 0, 0.3772], ["Pt", "2a", 0, 0, 0], ["O", "4i", 0.1302, 0, 0.3386], ["O", "4i", 0.3981, 0, 0.0575]], "relaxed_in": "r²SCAN", "starting_structure": "a calculated one from the Alexandria database"}, "values": {"plasma_frequency_eV": 1.01, "rms_fermi_velocity_1e5_m_per_s": 1.9, "resistivity_times_mean_free_path_1e-16_ohm_m2": 99.7, "lowest_plasma_frequency_eV": 0.68, "highest_plasma_frequency_eV": 1.21, "resistivity_times_mean_free_path_along_best_axis_1e-16_ohm_m2": 77.5, "resistivity_times_mean_free_path_along_worst_axis_1e-16_ohm_m2": 196, "spin_polarisation_of_current_percent": -99}, "ground_state": {"method": "r²SCAN", "program": "dft", "energy_above_hull_meV_per_atom": 96, "magnetic_order": "ferromagnetic", "kind_of_order_is_decided_in_this_method": false}, "notes_on_the_results": {"notes": ["The plasma frequency is 1.21 eV at 14° from the normal to the ab plane, 1.08 along b and 0.68 at 14° from a, with a root mean square of 1.01.", "The resistivity times λ is 77.5 × 10⁻¹⁶ Ω m² at 9° from the normal to the ab plane, 82.8 along b and 196 at 9° from a, with a harmonic mean of 99.7.", "The mean plasma frequency is 0.07 eV for the majority spin and 1.01 eV for the minority spin, which add in squares. In these sums the two spins have 0.00 and 0.14 states per eV and atom. With one relaxation time, the current's spin polarisation is 99%, in favour of the minority spin.", "In this method it has few carriers, whose number rests on a slight overlap of the bands, so these figures are only rough.", "The remaining notes are on the crystal's structure and ground state.", "The magnetic order is undecided, since the lowest states are too close to rank with confidence.", "Spin–orbit coupling takes the ground state's density of states at the Fermi level from 0.19 to 0.25 per eV per atom."]}, "run_times": {"this_property": ["r²SCAN single point with band energies, 30 runs (7 atoms, 1,152 k-points, spin-polarised): from 12 s (bands at 885 k-points) to 57 s (bands at 815 k-points) on 16 vCPUs, summing to 10 min.", "BoltzTraP2, band interpolation and Boltzmann transport, 3 runs (7 atoms, 7 bands): from 6 s (239 irreducible k-points) to 18 s (1,675 irreducible k-points) on 4 vCPUs (AMD EPYC), summing to 30 s.", "BoltzTraP2, band interpolation and Boltzmann transport, 2 runs (7 atoms, 7 bands): 63 s (4,888 irreducible k-points) and 12 min (14,160 irreducible k-points) on 32 vCPUs.", "Together these used 9.4 vCPU-hours."]}}